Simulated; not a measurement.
{"formula": "Zr5Sn3", "space_group": "P6_3/mcm", "property": "relaxed structure and ground state", "method": {"name": "HSEsol", "program": "dft", "in_general": "The crystal is relaxed with density functional theory in a plane-wave PAW code, using HSEsol, a hybrid of PBEsol with a quarter of exact exchange at short range, with spin. DFT starts from a learned potential's guess (PET-MAD or PET-OMat) where that lies near the starting structure, and from the starting structure too where the guess goes far. A few collinear magnetic orders are tried wherever a moment survives, and the relaxation keeps the starting symmetry unless such an order lowers it. All this is at 0 K, for perfectly ordered crystals, without zero-point energy, spin–orbit coupling, a Hubbard U or long-range dispersion forces. Here r²SCAN relaxes each crystal first and searches its magnetic orders. HSEsol then relaxes it again on a coarser k-mesh, and its energy is corrected to the usual mesh by the change that r²SCAN shows between the two. In HSE06, where we tested it, that leaves an error of about 2 meV per atom in an insulator, and up to 20 in a metal. Where both functionals give a crystal no moments and a gap of over 0.15 eV, and r²SCAN shows that the coarser mesh displaces its structure, that is corrected in the same way.", "caveats": ["HSEsol keeps HSE06's screening length, which HSE06's authors chose partly by its agreement with 13 solids' measured band gaps."]}, "notes": ["HSEsol began from r²SCAN's result, and ran on a coarser k-mesh. Its energy is corrected to the usual mesh by the change that r²SCAN shows between the two, which in a metal leaves it uncertain by 5 to 20 meV per atom."], "structure": {"cell": {"a": 8.426, "c": 5.721}, "sites": [["Zr", "4d", "1/3", "2/3", 0], ["Zr", "6g", 0.2484, 0, 0.25], ["Sn", "6g", 0.6084, 0, 0.25]], "relaxed_in": "HSEsol", "starting_structure": "a calculated one from the Materials Project", "before_relaxation": {"space_group": "P6_3/mcm", "cell": {"a": 8.524, "c": 5.798}, "sites": [["Zr", "4d", "1/3", "2/3", 0], ["Zr", "6g", 0.2493, 0, 0.25], ["Sn", "6g", 0.6092, 0, 0.25]]}}, "values": {"volume_Å3_per_atom": 21.99, "density_g_per_cm3": 7.67, "formation_energy_eV_per_atom": -0.714, "band_gap_eV": 0.0, "magnetic_order": "none"}, "notes_on_the_results": {"notes": ["Relaxed Zr₅Sn₃: space group P6_3/mcm, 16 atoms in the primitive cell, 21.99 Å³ per atom, 7.67 g/cm³", "Neighbours: Zr1 has 8 Zr (2 at 2.86 and 6 at 3.53 Å) and 6 Sn at 2.97 Å. Zr2 has 5 Sn (2 at 2.89, 1 at 3.03 and 2 at 3.10 Å) and 10 Zr (4 at 3.53, 4 at 3.54 and 2 at 3.62 Å). Sn has 9 Zr at 2.89 to 3.10 Å and 2 Sn at 3.39 Å.", "Formation energy: −0.714 eV per atom, from ω-Zr (space group P6/mmm; HSEsol puts this form 12 meV per atom lower than hcp Zr) and grey Sn (space group Fd-3m).", "Magnetism: no moments. No lower state with moments came from a search in r²SCAN.", "r²SCAN had relaxed the crystal to 22.78 Å³ per atom.", "Band gap (HSEsol): none, so it is a metal."]}, "run_times": {"this_calculation": ["r²SCAN single point, 11 runs (16 atoms): from 7 s (45 k-points) to 2.1 min (96 k-points, spin-polarised, light settings) on 4 vCPUs (AMD EPYC), summing to 6.0 min.", "r²SCAN single point, 3 runs (16 atoms, 96 k-points, spin-polarised, light settings): 30 to 67 s each on 16 vCPUs (AMD EPYC), summing to 2.2 min.", "r²SCAN relaxation (16 atoms, 175 k-points, 5 steps): 8 s on 16 vCPUs (AMD EPYC).", "HSEsol relaxation (16 atoms, 45 k-points, 5 steps): 8.6 min on 16 vCPUs (Intel Xeon).", "Together these used 3.3 vCPU-hours."]}}